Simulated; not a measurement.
{"property": "capture of carriers at a defect's level", "host": "α-quartz SiO₂", "formula": "SiO2", "space_group": "P3_221", "defect": "N on a site of O next to N on a site of O", "symbol": "N_O–N_O", "level": "(+3/+2)", "method": "Every value is calculated by DFT, and not measured, in our plane-wave PAW DFT code. Each is under its method's name: the screened hybrid HSE06; DD-r²SCAN, which is r²SCAN with a share of 1/ε∞ = 0.417 of unscreened exact exchange; the middle-range hybrid HISS; or plain r²SCAN, whose gap is too narrow. The cell has 144 sites, on r²SCAN's lattice, with one mean-value k-point and smooth cutoffs centred on 510 eV (HSE06 and HISS) and 540 eV (DD-r²SCAN and r²SCAN). Each charge's start came from a search of many sites, shapes and spins in r²SCAN and HSE06, on an earlier build. HSE06 relaxed those starts. To find two states that a downhill path joins, one charge's structure is then given the other charge and relaxed. Each method relaxed both states at those spins, and followed each along the line through the minima, with closed shells kept unpolarised. Lower electronic states were searched for at both minima's structures, and not at the other points. The points take a looser SCF tolerance than the default, which moved a test's energy by under 0.2 meV. Where the carrier leaves its orbital on the defect, the difference of the two curves is extended as a straight line. Levels have Kumagai and Oba's correction (Phys. Rev. B 89, 195205), and count from that method's own band edges. The ions beyond the cell are added, as a second vibration that a point charge displaces, to the relaxation energies, Huang–Rhys factors, light, barriers and cross-sections. Cross-sections follow Alkauskas, Yan and Van de Walle (Phys. Rev. B 90, 075202), on each method's anharmonic curves. All take HSE06's electron–phonon coupling with the bands within 26 meV of the edge, uncorrected for the cell's charge, and a point charge's Sommerfeld factor at HSE06's harmonic mean mass. That analysis is by our own code. There is no spin–orbit coupling, dispersion term, vibrational entropy or narrowing of the gap by vibrations.", "lab_check": {"result": "This kind missed most of the marks that were set before it was compared with measurements. Only its levels passed. The figures are HSE06's, mostly for Si, Ge and GaN, and no gate oxide or silicon nitride was checked.", "levels": "Passed in HSE06 and DD-r²SCAN, and missed in the other two. 55 of 57 were found, and missed by 0.13 eV on average (10% of the gap), and by up to 0.67. DD-r²SCAN's missed by 0.13, HISS's by 0.18 and r²SCAN's by 0.28. Differences within a host missed by 0.14 eV, which is 90% of their mean size, though those over 0.2 eV had the right sign in 93% of pairs. The only three in oxides (Ga₂O₃ and ZnO) were all about 0.4 eV too shallow (34 to 71% of their depth). HSE06's gaps of GaN and AlN are 8% too narrow, and the other hybrids' 5 to 16% too wide. Oxides' gaps may be further off.", "relaxation_energies": "Missed. 20 were too large by 0.17 eV on average (53% of the measured mean), as an offset and not a factor, and the other hybrids' were larger still. In GaN about 0.07 eV of that comes from how the measured ones are defined. Changes within a host were good to 28%, and those over 0.1 eV had the right sign in 96% of pairs. Ten phonon energies were 37% too low, largely as they leave out the ions beyond the cell.", "light": "Missed. All 16 energies were too low, by 0.45 eV on average (17%; DD-r²SCAN's missed by 12% and HISS's by 11%) and by up to 1.3 in ZnO, though changes over 0.2 eV within a host all had the right sign. Ten widths in GaN were within 11% on average, but their order was unreliable.", "cross_sections": "Missed badly. 30 of 44 got a value. The 16 that release under three times their relaxation energy were off by a median factor of 10, and by up to 10⁵. The other 14 were off by a median factor of about 6,000, and by up to 10¹⁰ or more, nearly all too low, as were all 7 at attractive centres.", "barriers": "Missed. The cross-sections' own had a value for only 11, which missed by 0.02 eV on average, or as much as their size. Of the 16 classical barriers on the curves, 8 were under 0.1 eV, and the rest were 0.12 to 2.3 eV. So a high barrier or a small cross-section here doesn't show that the real capture is slow."}, "known_error": "A random sample, of 69 levels of 25 defects, was repeated in HSE06 in a cell about twice as large, at one k-point. In gaps over 2 eV the levels moved by 0.3% of the gap on average, the relaxation energies by 1.5% of their mean and the barriers by 5% of theirs. In narrower gaps those were 1.3%, 7% and 27%, the last mostly in a few cases. Cross-sections typically moved under twofold, but at worst by over 10⁵ (in Ge). By the later, fuller set of those repeats, about one in nine distances between the minima, and one in seven Huang–Rhys factors, moved by 10% or more. Searching 26 crossings in all coordinates changed their barriers by about 20% of their mean, and lowered 5 by over 0.1 eV. In a small cell, VASP's HSE06 repeated 172 sums of the two relaxation energies to 0.3% of their mean in the wider gaps, and to 0.5% in the narrower. In one more it ended in another electronic state, and was 55% higher. A barrier that rests on an extended curve is rough. Searching 61 defects again, with three times the random moves, found a lower state at 7 of their 183 stable charges (4%).", "definitions": "Q is the mass-weighted distance along the straight line from the higher charge's minimum (x = 0) to the lower's (x = 1). A charge's relaxation energy is its energy at the other's structure above its own minimum. Its phonon energy is from the cell's curvature along Q about that minimum, and its Huang–Rhys factor counts the phonons in its relaxation. A barrier on the curves is the least classical energy at which the two states meet, with the carrier at its band's edge. Tunnelling or a crossing off the line can make a real activation energy far lower, and a repulsive centre's field adds to it. Marcus's is (released − λ)²/4λ, for the mean relaxation energy λ, where the two are within twofold. A capture is inverted if it releases more than the final charge's relaxation energy. Light's energies are vertical ones, between the level and that band's edge. They're given where they lie in the gap and both charges keep the carrier on the defect, and don't show that it glows. A width is at half height, for a Gaussian. It takes one vibration along the line for all those in the cell, and so is narrower than they would give wherever soft and stiff ones both take part. A cross-section is for direct capture by many phonons alone, into one final structure, and is the coefficient over √(3kT/m), with the density-of-states mass. It leaves out capture through excited or hydrogen-like states, other vibrations, Auger capture and light, so a real one can be far larger. The carrier is taken to be in its band, though many oxides trap holes by themselves. A host's atom between the sites, with an empty site beside it, has sometimes just swung aside by about 1 Å, with its bonds whole. A small v is a vacancy.", "notes_with_values_in_HSE06_unless_they_name_another_method": ["Some of these results are doubtful; see the notes after them."], "band_gap_eV": {"HSE06": 7.82, "DD-r²SCAN": 10.58, "HISS": 8.97, "r²SCAN": 6.61}, "level_above_valence_band_eV": {"HSE06": 0.86, "DD-r²SCAN": 2.78, "HISS": 1.56, "r²SCAN": 0.08}, "distance_between_the_minima_u½Å": {"HSE06": 10.09, "DD-r²SCAN": 11.55, "HISS": 10.97, "r²SCAN": 9.88}, "longest_move_of_an_atom_Å": {"HSE06": 0.95, "DD-r²SCAN": 1.03, "HISS": 0.98, "r²SCAN": 0.96}, "part_of_each_relaxation_energy_from_ions_beyond_the_cell_eV": 0.33, "states": [{"charge": 3, "net_spin_μB": 1, "structure_in_HSE06": "One N lies between the sites, with 1 N at 1.18 Å, 3 Si at 2.52 to 3.07 Å and 7 O at 2.71 to 3.23 Å. One Si lies between the sites, with 3 O at 1.56 to 1.71 Å and 1 N at 1.87 Å. One N lies on a 2-fold site of O, with 1 N at 1.18 Å and 2 Si at 1.87 to 1.95 Å. A 2-fold site of O is empty, 1.90 Å from the N, 3.11 Å from the Si and 2.74 Å from the N. A 4-fold site of Si is empty, 1.49 Å from the N, 1.52 Å from the Si and 1.59 Å from the N. The two empty sites are 1.62 Å apart.", "relaxation_energy_eV": {"HSE06": 2.12, "DD-r²SCAN": 2.59, "HISS": 2.42, "r²SCAN": 1.65}, "phonon_energy_meV": {"HSE06": 16, "DD-r²SCAN": 17, "HISS": 16, "r²SCAN": 17}, "Huang_Rhys_factor": {"HSE06": 110.0, "DD-r²SCAN": 140.0, "HISS": 130.0, "r²SCAN": 82.0}}, {"charge": 2, "net_spin_μB": 0, "structure_in_HSE06": "One N lies 0.97 Å from a 2-fold site of O, with 1 N at 1.24 Å and 1 Si at 1.88 Å. One Si lies between the sites, with 3 O at 1.56 to 1.79 Å and 1 N at 1.88 Å. One N lies 0.52 Å from a 2-fold site of O, with 1 N at 1.24 Å and 2 Si at 1.88 to 1.91 Å. A 4-fold site of Si is empty, 1.12 Å from the N, 1.39 Å from the Si and 1.18 Å from the N.", "relaxation_energy_eV": {"HSE06": 2.56, "DD-r²SCAN": 2.53, "HISS": 2.61, "r²SCAN": 2.48}, "phonon_energy_meV": {"HSE06": 32, "DD-r²SCAN": 30, "HISS": 31, "r²SCAN": 32}, "Huang_Rhys_factor": {"HSE06": 73.0, "DD-r²SCAN": 75.0, "HISS": 77.0, "r²SCAN": 70.0}}], "electron_capture": {"reaction": "N_O–N_O(+3) + e⁻ → N_O–N_O(+2)", "centre": "attractive", "energy_released_eV": {"HSE06": 6.96, "DD-r²SCAN": 7.8, "HISS": 7.41, "r²SCAN": 6.53}, "barrier_on_the_curves_eV": {"HSE06": "not found, as the level stops moving", "DD-r²SCAN": "not found, as the level stops moving", "HISS": "not found, as the level stops moving", "r²SCAN": "not found, as the level stops moving"}, "Marcus's_barrier_eV": {"HSE06": 2.28, "DD-r²SCAN": "over 2.5", "HISS": 2.39, "r²SCAN": 2.41}, "emitted_light_eV": {"HSE06": 4.4, "DD-r²SCAN": 5.26, "HISS": 4.8, "r²SCAN": 4.04}, "its_width_at_0_K_eV": {"HSE06": 0.5, "DD-r²SCAN": 0.49, "HISS": 0.5, "r²SCAN": 0.5}, "absorbed_light_that_frees_the_carrier_eV": {"DD-r²SCAN": 10.38}, "no_cross_section": "The curves give none."}, "hole_capture": {"reaction": "N_O–N_O(+2) + h⁺ → N_O–N_O(+3)", "centre": "repulsive", "energy_released_eV": {"HSE06": 0.86, "DD-r²SCAN": 2.78, "HISS": 1.56, "r²SCAN": 0.08}, "barrier_on_the_curves_eV": {"DD-r²SCAN": 0.01}, "Marcus's_barrier_eV": {"HSE06": 0.23, "DD-r²SCAN": 0.0, "HISS": 0.09, "r²SCAN": 0.48}, "emitted_light_eV": {"DD-r²SCAN": 0.2}, "absorbed_light_that_frees_the_carrier_eV": {"HSE06": 3.42, "DD-r²SCAN": 5.32, "HISS": 4.17, "r²SCAN": 2.56}, "no_cross_section": "No usable electron–phonon coupling was obtained."}, "agreement_between_methods": {"the_level_lies": {"in the gap's lower half": "HSE06, DD-r²SCAN, HISS and r²SCAN"}, "the_electron's_capture_is": {"inverted": "HSE06, DD-r²SCAN, HISS and r²SCAN"}, "the_hole's_capture_is": {"not inverted": "HSE06, HISS and r²SCAN", "inverted": "DD-r²SCAN"}, "range_of_λ_among_the_hybrids_as_percent_of_its_mean": 9}, "atoms_in_HSE06": {"orbital_that_takes_the_carrier": "By Löwdin's projections at x = 0.5 and one k-point, which can make like atoms differ, it has 67% on N1 (mostly p), 10% on Si1 (mostly p) and 8% on N2 (mostly p), and 0% on the half of the atoms that is furthest from the defect.", "bonds_and_near_distances_that_change_most_Å_from_+3_to_+2": ["Si3–N1 3.066 → 1.879", "O3–Si1 1.714 → 1.792", "Si3–O6 1.551 → 1.614", "N1–N2 1.180 → 1.236", "Si4–O5 1.671 → 1.620", "Si3–O4 1.535 → 1.580"], "columns": "atom | place at x = 0, in Å from the defect's middle | move to x = 1, in Å | moments at x = 0 and 1, in μB | Bader charges likewise", "nearest_atoms": ["N1 | -0.31 -0.91 0.36 | 0.82 0.39 0.28 | 0.69 0.00 | 0.09 -0.56", "Si1 | -0.55 1.27 -0.89 | 0.12 -0.04 0.08 | 0.07 0.00 | 3.27 3.23", "N2 | -0.68 -0.59 -0.72 | 0.48 0.01 0.34 | 0.11 0.00 | -0.89 -0.99", "O1 | -0.92 1.77 0.54 | 0.07 0.13 -0.01 | 0.01 0.00 | -1.66 -1.67", "O2 | 0.96 1.28 -1.35 | 0.08 0.04 -0.05 | 0.01 0.00 | -1.65 -1.65", "O3 | -1.48 2.05 -2.09 | 0.06 -0.02 0.03 | 0.01 0.00 | -1.69 -1.68", "Si2 | -0.74 -2.03 -2.02 | 0.20 0.08 0.36 | 0.05 0.00 | 3.30 3.29", "Si3 | 1.89 -2.16 2.09 | -0.40 0.39 -0.45 | 0.00 0.00 | 3.28 3.31", "O4 | 0.63 -2.07 2.96 | -0.18 -0.15 -0.23 | 0.00 0.00 | -1.66 -1.66", "O5 | 1.84 -2.72 0.63 | -0.02 -0.07 -0.16 | 0.00 0.00 | -1.64 -1.67", "O6 | 3.23 -1.61 2.65 | -0.41 0.31 -0.23 | 0.00 0.00 | -1.65 -1.66", "Si4 | 2.83 -3.89 -0.03 | 0.04 -0.01 -0.04 | 0.00 0.00 | 3.35 3.35"]}, "curves_in_HSE06": {"columns": "x | Q in u½Å | the cell's energy in eV above its own minimum, of N_O–N_O(+3) | of N_O–N_O(+2). Brackets mark a point that the curve leaves out, as one charge's electrons are changing their state there or before it, and a dash one that wasn't obtained.", "points": ["-0.72 | -7.31 | 2.619 | 5.580", "-0.55 | -5.59 | 1.424 | 4.332", "-0.39 | -3.89 | 0.631 | 3.402", "-0.22 | -2.23 | 0.189 | 2.763", "0.00 | 0.00 | 0.000 | 2.229", "0.12 | 1.26 | 0.047 | 2.024", "0.25 | 2.52 | 0.169 | 1.834", "0.38 | 3.78 | 0.338 | 1.605", "0.50 | 5.05 | 0.533 | 1.301", "0.62 | 6.31 | 0.743 | 0.921", "0.75 | 7.57 | 0.983 | 0.508", "0.88 | 8.83 | 1.305 | 0.155", "1.00 | 10.09 | 1.788 | 0.000", "1.12 | 11.35 | (2.380) | 0.219", "1.20 | 12.13 | – | 0.626", "1.29 | 13.02 | – | 1.424", "1.38 | 13.92 | – | 2.616"]}, "host_crystal": {"primitive_cell_Å": ["4.9192 0.0000 0.0000", "-2.4596 4.2602 0.0000", "0.0000 0.0000 5.4160"], "supercell_matrix": [[-2, 1, 0], [-2, -3, 0], [2, 1, 2]], "nearest_image_Å": 13, "means_over_directions_in_r²SCAN": {"optical_permittivity": 2.4, "static_permittivity": 4.5, "mean_longitudinal_optical_phonon_meV": 124}, "masses_of_one_band_and_valley_in_HSE06": {"electron": {"density_of_states": 0.49, "harmonic_mean": 0.49}, "hole": {"density_of_states": 4.2, "harmonic_mean": 3.0}}}, "notes_on_the_results": {"notes_with_values_in_HSE06_unless_they_name_another_method": ["In N_O–N_O(+3), N has left its site.", "The search for starts, in HSE06 or r²SCAN, met a state well under its own lowest N_O–N_O(+3), at this charge or another, in which the host had rearranged further or another defect had formed. That state wasn't taken as a start.", "This N_O–N_O(+2) lies 0.16 eV above the lowest that was found at that charge, and so is metastable. The level between the two charges' lowest states is at 0.71 eV from the valence band's edge.", "The search for starts, in HSE06 or r²SCAN, met a state well under its own lowest N_O–N_O(+2), at this charge or another, in which the host had rearranged further or another defect had formed. That state wasn't taken as a start.", "At the other charge's structure N_O–N_O(+2) has a lower electronic state than the one whose values are given: by 0.09 eV in DD-r²SCAN (net spin 0 μB).", "In HSE06, DD-r²SCAN, HISS and r²SCAN the charge correction of N_O–N_O(+3) is large or fits poorly, so the level is less sure.", "In HSE06, DD-r²SCAN, HISS and r²SCAN the level stops moving along the line before it reaches the conduction band. An excited state, which an extended curve may follow, or other motions could still take it there, so this doesn't show that electrons are captured slowly.", "In HSE06, DD-r²SCAN, HISS and r²SCAN an atom moves by over 0.6 Å, so one straight vibration describes the change only roughly.", "In r²SCAN the relaxation energy of N_O–N_O(+3) is from a calculated point that the curves leave out, where the carrier has partly spread. The extended curve passes above it, at 1.92 eV, since the spreading lowers that point and the extension can overshoot.", "A level that involves a strongly relaxed state can depend on the cell. "]}, "run_times": ["HSE06 relaxation and search for lower electronic states in our DFT code, 4 runs (144 atoms): 18 to 36 s each on one H100.", "HSE06 in our DFT code: both charges' relaxations, the points of both curves, and the searches for lower electronic states (144 atoms): 146 s on one H100.", "HSE06 relaxation of the perfect supercell, and band edges in the primitive cell, in our DFT code (144 atoms): 15 s on one H200.", "HSE06 electron–phonon couplings with the band edges in our DFT code (144 atoms): 102 s on one H100.", "DD-r²SCAN in our DFT code: both charges' relaxations, the points of both curves, and the searches for lower electronic states (144 atoms): 328 s on one H100.", "DD-r²SCAN relaxation of the perfect supercell, and band edges in the primitive cell, in our DFT code (144 atoms): 14 s on one H200.", "HISS in our DFT code: both charges' relaxations, the points of both curves, and the searches for lower electronic states (144 atoms): 207 s on one H100.", "HISS relaxation of the perfect supercell, and band edges in the primitive cell, in our DFT code (144 atoms): 24 s on one H200.", "r²SCAN in our DFT code: both charges' relaxations, the points of both curves, and the searches for lower electronic states (144 atoms): 692 s on 32 vCPUs (Intel Xeon 6975P-C).", "r²SCAN relaxation of the perfect supercell, and band edges in the primitive cell, in our DFT code (144 atoms): 10 s on 32 vCPUs (AMD EPYC)."]}